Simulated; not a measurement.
{"formula": "Sc3Ag4Sn4", "space_group": "Immm", "property": "plasma frequency and Fermi velocity", "method": {"name": "r²SCAN", "program": "The DFT code and BoltzTraP2 26.3.1", "known_error": "In our tests on 28 metals, its plasma frequencies missed the measured ones by 13% in the median and were mostly too high, most of all in the magnets Fe and FeSn, at 1.7 and 2.6 times the measured."}, "notes": ["BoltzTraP2 interpolated the bands from 965 irreducible k-points. The sums over the Fermi surface are at 300 K, without spin–orbit coupling. The plasma frequency is Drude's, unscreened. All electrons are taken to have one mean free path λ, which isn't calculated. Correlations that make electrons heavier are left out.", "The remaining notes are on the crystal's structure and ground state.", "r²SCAN puts grey tin, the reference for Sn, about 0.1 eV per atom too far below white tin, the metal (against the real difference in Mehl et al., arXiv:2010.07168). So a metal's formation energy can be about 0.1 eV too high for each Sn atom, as our fit to measured intermetallics also finds, with a wide scatter. That changes its energy above the hull only where elemental Sn is a competing phase."], "structure": {"cell": {"a": 4.419, "b": 7.348, "c": 14.707}, "sites": [["Sc", "2a", 0, 0, 0], ["Sc", "4j", 0.5, 0, 0.3746], ["Ag", "8l", 0, 0.2965, 0.3249], ["Sn", "4h", 0, 0.196, 0.5], ["Sn", "4i", 0, 0, 0.2119]], "relaxed_in": "r²SCAN", "starting_structure": "a guess, made by putting other elements into a structure that a learned potential had relaxed, and scaling its cell"}, "values": {"plasma_frequency_eV": 2.85, "rms_fermi_velocity_1e5_m_per_s": 5.11, "resistivity_times_mean_free_path_1e-16_ohm_m2": 34.2, "lowest_plasma_frequency_eV": 1.99, "highest_plasma_frequency_eV": 3.41, "resistivity_times_mean_free_path_along_best_axis_1e-16_ohm_m2": 26.1, "resistivity_times_mean_free_path_along_worst_axis_1e-16_ohm_m2": 67.3}, "ground_state": {"method": "r²SCAN", "program": "dft", "energy_above_hull_meV_per_atom": 76, "magnetic_order": "none"}, "notes_on_the_results": {"notes": ["The plasma frequency is 3.41 eV along a, 2.96 along b and 1.99 along c, with a root mean square of 2.85. On their own k-mesh, these sums have 0.26 states per eV and atom at the Fermi level.", "The resistivity times λ is 26.1 × 10⁻¹⁶ Ω m² along a, 28.9 along b and 67.3 along c, with a harmonic mean of 34.2."]}, "run_times": {"this_property": ["r²SCAN single point with band energies, 7 runs (11 atoms, 192 k-points): from 12 s (bands at 159 k-points) to 41 s (bands at 965 k-points) on 16 vCPUs, summing to 3.0 min.", "BoltzTraP2, band interpolation and Boltzmann transport, 4 runs (11 atoms, 5 bands): from 3 s (159 irreducible k-points) to 8 s (965 irreducible k-points) on 4 vCPUs (AMD EPYC), summing to 19 s.", "Together these used 50 vCPU-minutes."]}}